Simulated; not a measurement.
{"material": "amorphous Hf₅₈La₂₃Si₁₄Al₅ oxide", "nominal_atomic_percent": {"Al": 1.75, "Hf": 20.28, "La": 8.04, "O": 65.03, "Si": 4.9}, "how_its_cells_were_made": "The learned potential PET-MAD-S 1.6 cooled 6 melts of about 102 atoms (starting temperature 4200 to 4500 K) at 91 to 99 K/ps, with its pressure corrected to DFT's, to 45% of their starting temperature, and then to 300 K in a few ps. VASP, in r²SCAN+rVV10 without spin, then relaxed each glass's atoms and volume at 0 K. Springs kept the hot anions from pairing. So fast a quench leaves more disorder than a real glass has, and the composition may really crystallise or unmix.", "cell": "Number 5 of 6. One cell's values scatter about the glass's.", "atoms_in_the_cell": {"Al": 2, "Hf": 21, "La": 8, "O": 67, "Si": 5}, "structure": {"method": "A learned potential's quench, last relaxed in r²SCAN+rVV10 by our DFT code.", "cubic_cell_side_angstrom": 11.23, "positions_angstrom": {"Al": [[7.3, 6.9, 5.39], [2.92, 10.28, 9.38]], "Hf": [[3.57, 9.84, 1.33], [1.51, 5.93, 4.45], [6.95, 5.6, 1.99], [8.51, 9.77, 5.66], [4.79, 3.34, 9.72], [3.84, 1.75, 1.45], [7.7, 3.87, 5.38], [0.89, 9.62, 5.38], [4.72, 3.48, 4.26], [10.48, 2.85, 6.81], [2.37, 4.07, 6.89], [8.63, 6.93, 10.85], [4.35, 6.94, 3.29], [1.78, 2.26, 9.71], [4.27, 7.3, 6.59], [7.24, 8.63, 8.3], [9.76, 7.03, 3.44], [1.19, 7.54, 10.7], [2.62, 4.96, 0.78], [0.04, 4.65, 9.66], [8.0, 4.77, 8.48]], "La": [[6.6, 11.06, 10.86], [5.16, 6.81, 10.39], [5.92, 10.81, 3.76], [1.57, 1.61, 3.88], [10.48, 7.1, 7.21], [10.45, 3.78, 1.58], [9.51, 11.16, 2.75], [6.19, 1.18, 7.33]], "O": [[5.67, 2.62, 1.36], [11.22, 10.47, 0.92], [7.63, 5.56, 6.57], [8.08, 3.04, 7.3], [0.93, 5.41, 6.29], [4.47, 4.6, 0.06], [5.67, 7.14, 1.73], [8.74, 10.39, 0.45], [10.83, 1.87, 2.71], [5.69, 3.32, 5.94], [10.33, 10.57, 9.59], [0.58, 5.56, 0.39], [0.41, 7.69, 4.91], [10.33, 8.29, 10.92], [4.81, 11.13, 5.75], [10.58, 0.99, 7.59], [2.18, 11.22, 5.72], [4.26, 9.0, 3.03], [6.05, 4.69, 8.96], [3.14, 9.03, 6.48], [11.02, 5.52, 3.34], [0.5, 6.53, 9.1], [2.66, 5.99, 2.62], [7.6, 1.01, 2.06], [4.14, 9.88, 10.63], [8.78, 6.63, 1.7], [2.93, 4.18, 4.89], [0.86, 3.32, 8.2], [6.86, 8.51, 6.21], [7.83, 5.72, 3.98], [8.4, 6.8, 8.74], [2.98, 6.83, 11.17], [5.09, 11.18, 1.53], [1.46, 0.27, 9.11], [1.86, 8.94, 9.59], [5.52, 6.77, 5.03], [1.77, 8.64, 1.33], [6.78, 2.81, 3.76], [7.9, 9.63, 3.69], [10.05, 4.64, 7.88], [10.33, 10.41, 5.03], [6.12, 1.87, 9.65], [3.5, 2.86, 8.2], [2.18, 4.23, 10.11], [7.54, 0.26, 5.65], [3.79, 11.01, 8.05], [1.11, 10.27, 3.39], [6.83, 10.53, 8.62], [3.5, 1.84, 10.69], [9.06, 9.08, 7.5], [3.47, 5.71, 7.35], [5.25, 4.98, 3.06], [3.03, 7.11, 4.88], [0.42, 9.72, 7.35], [8.03, 3.73, 1.71], [9.36, 4.98, 10.34], [9.52, 3.28, 5.1], [0.11, 2.79, 10.72], [0.97, 2.7, 5.79], [9.0, 7.58, 5.21], [4.06, 1.74, 3.56], [10.55, 8.62, 2.52], [7.22, 8.37, 10.4], [7.07, 5.76, 11.22], [2.53, 0.23, 1.6], [5.35, 7.76, 8.24], [2.41, 3.19, 1.84]], "Si": [[3.49, 10.62, 6.51], [7.06, 2.51, 2.17], [0.05, 10.97, 8.34], [10.11, 9.92, 11.03], [0.62, 9.47, 2.07]]}}, "density": {"method": "The volume that VASP's r²SCAN+rVV10 gave after the learned potential's quench.", "known_error": "It was 4% from the measured density (root mean square) in 45 oxide glasses and dense films.", "g_per_cm3": 7.18}, "thermal_conductivity": {"method": "Calculated by the harmonic theory of Allen and Feldman, in r²SCAN+rVV10 without spin, by our plane-wave PAW DFT code. That relaxed the cell's atoms again at its volume, to 0.003 eV/Å, and found its force constants by perturbation theory, at 500 eV and Γ. They were interpolated to 4×4×4 wavevectors, with the long-ranged forces of the Born charges. A mode's diffusivity sums its couplings to the others by the heat flux, and we gave that sum's delta function a Gaussian's standard deviation of 1.1 meV, which is four spacings of the lower half of the modes. The modes have Bose–Einstein statistics, and the structure is frozen at every temperature. Anharmonicity, the long free paths of sound waves, any electrons' heat and a film's interfaces are left out.", "known_error": "It usually reads low, and it failed its check on films. For about 55 bulk oxide glasses at room temperature, it gave a median 0.8 of the measured value, and 0.65 to 1.1 for eight in ten. About a quarter of those were measured as diffusivities, which we multiplied by our own heat capacities. For 19 oxide and nitride films the median was 0.8 too, but that range was 0.5 to 1.6, and it predicted the changes between one laboratory's films no better than assuming none. In–Zn and In–Ga–Zn oxides read 0.45 to 0.75, and no oxide of Hf or Zr could be checked. Other temperatures are nearly unchecked, and the cold values can be much lower still, as Si₃N₄'s was at 100 K.", "at_300_k_w_per_m_k": 0.665, "along_x_y_and_z_at_300_k_w_per_m_k": [0.668, 0.605, 0.721], "by_temperature_w_per_m_k": {"100 K": 0.348, "150 K": 0.466, "200 K": 0.554, "250 K": 0.618, "300 K": 0.665, "400 K": 0.723, "500 K": 0.755, "600 K": 0.775}}, "dielectric_response": {"method": "Perturbation theory in r²SCAN+rVV10 by our DFT code, on a shifted 2×2×2 mesh, with the ions' part from the harmonic modes at Γ. One soft mode can dominate that part in a cell.", "known_error": "These weren't themselves checked against measurements. In 356 oxide cells both constants were a median 2% above those of a method in VASP, whose static constant erred by about 25% against measured oxides. That one was 1.6 to 1.8 times too high for five of nine films with much La or Zr, and only 0.4 to 0.6 of the four highest measured constants, those of Nb₂O₅, SrTa₂O₆, LaLuO₃ and a bismuth borate.", "electronic_dielectric_constant": 3.8, "static_dielectric_constant": 15.4, "mean_born_charges_e": {"Al": 3.0, "Hf": 4.71, "La": 4.21, "O": -2.33, "Si": 3.51}}, "run_times": ["r²SCAN+rVV10 relaxation, perturbation theory with a field and Allen–Feldman sums in our DFT code (103 atoms): 841 s on 16 vCPUs (AMD EPYC)."]}